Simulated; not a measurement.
{"material": "amorphous B₄₁N₃₇H₂₂ at 2.014 g/cm³", "family": "covalent amorphous films", "design": {"base": "B", "second": "N", "second_percent": 37, "third": "H", "third_percent": 22, "fourth": null, "fourth_percent": 0, "packing": 66}, "nominal_atomic_percent": {"B": 41.0, "H": 22.0, "N": 37.0}, "method": "One cell of this glass, which learned potentials quenched from the melt and DFT then relaxed. One cell's values scatter about the glass's. Springs hindered gas molecules from forming while it was hot, and where there is Si they also hinder any O from bonding to C or H. The density is an input. So fast a quench leaves far more dangling bonds than a real film has, and the composition may really crystallise or unmix. VASP then calculated the cells in r²SCAN+rVV10 at one k-point, without spin. A cell counts as relaxed if no force is over 0.15 eV/Å. A learned potential proposes how the ions follow a strain or a field, and directions in which it slides are pinned. That can leave one cell's modulus a fifth too high. The moduli are Voigt's averages, an upper bound. Neighbours are counted within 0.4 Å of the sum of their covalent radii but not across four-membered rings, and their means are over the atoms other than hydrogen. The mean bond length averages each kind of bond's median, and leaves out bonds to hydrogen. The formation energy is from the elements' crystals and molecules, whose runs had their own cutoff and k-meshes, with no correction. The electrons' responses are plain r²SCAN's. The spectrum is of independent electrons on a finer mesh, with the empty bands raised by HSE06's shift. The index is at 633 nm, from ε∞ in a finite field, with that spectrum's dispersion. A defect's absorption can pull a cell's index below √ε∞.", "check_against_measurements": {"summary": "Against measurements on deposited films, at their measured densities, this method's mean error, and its root-mean-square error in a change, were: Young's modulus 15% high and 31% (9 cases, and 4 with no value); index 31% high and 76% (10 cases, and 7 with no value); dielectric constant κ 4% low and 23% (13 cases, and 1 with no value). Over amorphous materials of all sorts, they were 1% high and 2% for 50 bond lengths, and 1% high and 13% for 53 coordination numbers. The index did no better than predicting no change. No formation energy or thermal conductivity was compared.", "properties": {"Young's modulus": {"bar": "missed, with an error in a change of 31%, against a bar of 22% and 143% for predicting no change", "least_change_taken_as_resolved": "37%"}, "dielectric constant κ": {"bar": "missed, with an error in a change of 23%, against a bar of 15% and 40% for predicting no change", "least_change_taken_as_resolved": "27%"}, "mean bond length": {"bar": "missed, with an error in a change of 2.7% among films, against a bar of 2% and 22% for predicting no change", "least_change_taken_as_resolved": "4%"}, "mean coordination number": {"bar": "missed, with an error in a change of 13% (15% among films), against a bar of 10% and 69% for predicting no change", "least_change_taken_as_resolved": "17%"}}, "failed": {"refractive index": "an error in a change of 76%, against a bar of 3.5% and 18% for predicting no change"}}, "atoms_in_the_cell": {"B": 48, "H": 26, "N": 44}, "density_g_per_cm3": 2.014, "youngs_modulus_gpa": 128.718, "mean_coordination": 3.239, "mean_bond_length_angstrom": 1.477, "formation_energy_ev_per_atom": -0.743, "pressure_gpa": 3.287, "static_dielectric_constant": 5.751, "refractive_index": 1.965, "bulk_modulus_gpa": 97.185, "shear_modulus_gpa": 50.31, "electronic_dielectric_constant": 3.709, "hse06_gap_between_levels_at_gamma_ev": 3.215, "failures": [], "structure_from_the_learned_potential": {"cubic_cell_side_angstrom": 9.857, "positions_angstrom": {"B": [[2.874, 5.19, 9.685], [6.705, 6.682, 5.993], [4.265, 8.884, 9.455], [5.235, 4.478, 5.577], [1.142, 0.972, 7.876], [5.934, 8.67, 4.568], [3.193, 6.992, 8.095], [9.105, 5.37, 6.171], [7.049, 7.482, 0.367], [7.605, 2.971, 6.13], [7.864, 4.756, 7.73], [0.143, 5.737, 3.714], [0.507, 1.733, 3.685], [9.445, 7.762, 9.828], [2.838, 2.562, 3.776], [3.988, 5.123, 2.04], [2.216, 0.283, 2.907], [4.03, 3.122, 9.589], [4.658, 6.794, 0.43], [6.056, 3.23, 7.902], [9.299, 1.039, 5.96], [1.311, 5.209, 7.731], [6.324, 2.987, 2.098], [6.921, 0.414, 2.856], [8.099, 6.607, 8.357], [8.366, 8.41, 5.586], [0.14, 3.887, 2.499], [1.8, 3.094, 8.952], [1.23, 7.845, 2.921], [2.297, 8.934, 6.672], [2.18, 4.115, 4.126], [7.316, 0.6, 6.449], [4.363, 7.552, 6.104], [5.149, 1.69, 6.676], [5.274, 3.067, 4.521], [0.019, 3.097, 7.28], [2.966, 1.009, 9.585], [1.694, 8.867, 9.091], [5.628, 4.763, 3.979], [5.925, 3.073, 6.164], [7.713, 1.965, 0.919], [8.456, 4.459, 0.4], [8.624, 7.045, 2.254], [7.651, 5.764, 4.198], [6.183, 6.428, 2.318], [4.558, 0.736, 3.691], [3.515, 8.364, 3.865], [5.68, 7.288, 8.173]], "H": [[7.884, 9.564, 2.766], [4.954, 1.295, 0.325], [3.363, 4.203, 2.388], [5.604, 9.527, 7.249], [4.338, 5.032, 6.102], [9.128, 7.404, 8.568], [0.362, 9.548, 2.1], [2.453, 9.562, 5.668], [3.975, 1.628, 6.881], [8.53, 1.359, 0.298], [7.336, 3.428, 3.935], [8.548, 2.329, 2.872], [0.357, 5.297, 1.035], [6.652, 4.386, 7.733], [5.242, 3.268, 1.655], [4.568, 6.406, 3.555], [9.378, 7.849, 5.327], [5.295, 9.45, 9.637], [0.934, 0.171, 4.856], [6.825, 2.456, 8.412], [4.642, 4.621, 8.36], [2.635, 4.836, 4.954], [8.919, 9.241, 7.42], [2.452, 6.566, 4.111], [0.817, 6.772, 6.472], [6.673, 3.586, 0.069]], "N": [[7.972, 1.675, 5.806], [8.947, 5.518, 4.682], [6.92, 7.418, 8.817], [5.903, 0.069, 3.789], [4.391, 7.437, 8.982], [0.858, 8.142, 0.009], [5.508, 7.047, 6.815], [5.967, 0.523, 6.854], [2.732, 3.792, 9.786], [1.214, 9.201, 2.51], [3.002, 9.415, 9.577], [8.306, 5.227, 9.048], [3.731, 5.812, 0.84], [0.167, 0.809, 4.703], [9.593, 4.532, 1.271], [0.209, 1.691, 7.084], [2.438, 7.453, 3.624], [7.074, 7.997, 5.148], [5.025, 5.687, 2.953], [5.003, 3.781, 8.795], [5.871, 7.12, 1.13], [8.478, 9.516, 6.545], [8.693, 3.855, 6.746], [6.424, 3.525, 3.492], [3.516, 9.67, 3.289], [1.429, 9.388, 7.706], [0.073, 6.944, 2.878], [4.236, 2.128, 3.958], [0.987, 3.837, 8.053], [1.069, 4.637, 3.401], [9.474, 2.676, 3.047], [7.902, 6.13, 6.913], [7.389, 3.451, 0.79], [7.48, 6.353, 2.874], [8.373, 7.595, 0.931], [2.425, 5.886, 8.496], [3.114, 7.736, 6.846], [6.441, 5.507, 5.024], [6.855, 1.561, 1.962], [4.614, 8.007, 4.756], [1.833, 1.659, 8.946], [1.897, 1.647, 3.186], [0.584, 5.816, 6.707], [4.079, 1.763, 0.155]]}}, "structure_relaxed_by_dft": {"cubic_cell_side_angstrom": 9.857, "positions_angstrom": {"B": [[2.854, 5.201, 9.723], [6.723, 6.687, 6.005], [4.276, 8.876, 9.447], [5.259, 4.469, 5.582], [1.141, 0.986, 7.903], [5.942, 8.676, 4.581], [3.187, 6.981, 8.113], [9.116, 5.369, 6.166], [7.046, 7.49, 0.374], [7.567, 2.943, 6.142], [7.837, 4.766, 7.731], [0.17, 5.756, 3.722], [0.526, 1.737, 3.705], [9.453, 7.765, 9.834], [2.867, 2.579, 3.736], [3.974, 5.165, 2.084], [2.227, 0.293, 2.904], [4.008, 3.142, 9.605], [4.65, 6.808, 0.462], [5.985, 3.286, 7.857], [9.306, 1.049, 5.982], [1.291, 5.199, 7.773], [6.314, 2.985, 2.064], [6.906, 0.398, 2.831], [8.106, 6.606, 8.359], [8.38, 8.417, 5.597], [0.125, 3.866, 2.508], [1.761, 3.095, 9.028], [1.24, 7.85, 2.897], [2.269, 8.904, 6.697], [2.214, 4.144, 4.073], [7.325, 0.594, 6.468], [4.365, 7.549, 6.11], [5.121, 1.609, 6.599], [5.316, 3.041, 4.519], [9.834, 3.102, 7.337], [2.974, 1.014, 9.603], [1.706, 8.872, 9.11], [5.656, 4.753, 3.976], [5.885, 3.029, 6.164], [7.689, 1.935, 0.875], [8.441, 4.462, 0.4], [8.636, 7.061, 2.258], [7.677, 5.765, 4.202], [6.195, 6.448, 2.338], [4.568, 0.744, 3.663], [3.521, 8.371, 3.862], [5.688, 7.277, 8.175]], "H": [[7.874, 9.552, 2.741], [4.966, 1.317, 0.333], [3.392, 4.203, 2.418], [5.649, 9.486, 7.279], [4.343, 5.076, 6.032], [9.144, 7.427, 8.56], [0.358, 9.574, 2.119], [2.403, 9.505, 5.677], [3.932, 1.474, 6.74], [8.495, 1.331, 0.232], [7.389, 3.438, 3.844], [8.584, 2.247, 2.794], [0.326, 5.31, 1.078], [6.629, 4.476, 7.741], [5.228, 3.287, 1.635], [4.619, 6.42, 3.611], [9.392, 7.864, 5.32], [5.307, 9.43, 9.636], [0.993, 0.217, 4.916], [6.746, 2.515, 8.398], [4.474, 4.595, 8.266], [2.703, 4.924, 4.846], [8.914, 9.22, 7.45], [2.474, 6.562, 4.09], [0.89, 6.703, 6.407], [6.663, 3.562, 0.042]], "N": [[7.972, 1.663, 5.802], [8.97, 5.538, 4.685], [6.925, 7.407, 8.824], [5.91, 0.077, 3.789], [4.397, 7.419, 8.987], [0.872, 8.136, 0.036], [5.511, 7.037, 6.82], [5.982, 0.496, 6.884], [2.714, 3.799, 9.843], [1.217, 9.217, 2.514], [3.027, 9.411, 9.579], [8.303, 5.231, 9.05], [3.709, 5.842, 0.877], [0.206, 0.829, 4.739], [9.553, 4.545, 1.301], [0.197, 1.707, 7.122], [2.449, 7.455, 3.607], [7.081, 8.019, 5.159], [5.042, 5.702, 2.979], [4.918, 3.818, 8.747], [5.868, 7.142, 1.152], [8.5, 9.516, 6.569], [8.658, 3.849, 6.765], [6.449, 3.529, 3.457], [3.528, 9.672, 3.274], [1.434, 9.405, 7.733], [0.084, 6.954, 2.87], [4.265, 2.14, 3.908], [0.927, 3.841, 8.142], [1.062, 4.631, 3.397], [9.467, 2.658, 3.055], [7.926, 6.16, 6.916], [7.378, 3.432, 0.766], [7.494, 6.357, 2.872], [8.374, 7.61, 0.931], [2.405, 5.881, 8.525], [3.116, 7.728, 6.866], [6.475, 5.481, 5.03], [6.837, 1.54, 1.921], [4.614, 8.011, 4.763], [1.818, 1.655, 8.998], [1.911, 1.658, 3.188], [0.604, 5.777, 6.7], [4.086, 1.773, 0.155]]}}, "run_times": ["melt and quenches on learned NEPs in LAMMPS, and an anneal on PET-MAD-S 1.6, 6 runs (118 atoms): 4,817 to 7,214 s each on 4 vCPUs (AMD EPYC).", "r²SCAN+rVV10 relaxation in VASP, 5 runs (118 atoms): 413 to 810 s each on 16 vCPUs (AMD EPYC, Intel Xeon).", "r²SCAN response to a field in VASP, with no result: 67 s on 16 vCPUs (AMD EPYC).", "r²SCAN+rVV10 elastic constants in VASP, 5 runs (118 atoms): 657 to 1,017 s each on 16 vCPUs (AMD EPYC, Intel Xeon).", "HSE06 levels in VASP, 3 runs (118 atoms): 47 to 237 s each on 16 vCPUs (AMD EPYC, Intel Xeon).", "r²SCAN optical spectrum in VASP, 3 runs (118 atoms): 279 to 314 s each on 16 vCPUs (AMD EPYC, Intel Xeon).", "r²SCAN response to a field in VASP, 2 runs (118 atoms): 796 to 971 s each on 16 vCPUs (AMD EPYC).", "r²SCAN+rVV10 force constants in VASP, 2 runs (118 atoms): 446 to 737 s each on 16 vCPUs (AMD EPYC, Intel Xeon).", "r²SCAN response to a field in VASP (again, by damped steps, as the Born charges had missed their sum rule) (118 atoms): 3,257 s on 16 vCPUs (AMD EPYC)."]}